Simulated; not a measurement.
{"formula": "BaIrCuAl5", "space_group": "Imm2", "property": "phonon-limited electrical resistivity", "method": {"name": "Harmonic phonons and their coupling to the electrons by linear response in r²SCAN, without spin–orbit coupling, and then the Boltzmann equation, whose result our own script scales to the converged plasma energy", "program": "dft", "known_error": "In our tests it gave 0.35 to 1.6 times the measured resistivities of 37 compounds, and typically 0.85 times."}, "notes": ["The mesh of phonons stands for a supercell 12 Å wide. The electrons' smearing of 0.4 eV, with which the phonons were calculated, can hide a weak charge-density wave. For the sums over the Fermi surface, the phonons and their coupling were interpolated onto a much denser mesh.", "The resistivity that is given without an axis is the inverse of the conductivity's mean over directions, the mean free path is a mean too, and the plasma energy a root mean square.", "Spin–orbit coupling is left out, which may matter with Ir.", "In our tests on 20 superconductors, λ in r²SCAN was typically 1.5 times the value inferred from experiment."], "caution": "Some of these results are doubtful; see the notes after them.", "values": {"resistivity_300K_microohm_cm": 19, "resistivity_by_axis_300K_microohm_cm": {"a": 11, "b": 29, "c": 27}, "resistivity_rise_300K_percent_per_K": 0.37, "resistivity_77K_microohm_cm": 2.8, "resistivity_of_8nm_wire_along_best_of_three_axes_300K_microohm_cm": 25, "current_weighted_mean_free_path_300K_nm": 12, "drude_lifetime_300K_fs": 14, "electronic_thermal_conductivity_by_wiedemann_franz_300K_W_per_m_K": 39, "plasma_energy_eV": 4.3, "plasma_energy_by_axis_eV": {"a": 5.5, "b": 3.5, "c": 3.8}, "root_mean_square_fermi_speed_1e6_m_per_s": 0.74, "states_of_both_spins_at_fermi_level_per_eV_per_atom": 0.25, "electron_phonon_coupling_lambda": 0.31, "transport_electron_phonon_coupling": 0.3, "phonon_energy_below_which_half_of_the_transport_coupling_lies_meV": 18, "phonon_energy_below_which_half_of_the_resistivity_at_77K_lies_meV": 13}, "structure": {"cell": {"a": 4.126, "b": 7.247, "c": 10.328}, "sites": [["Ba", "2a", 0, 0, 0], ["Ir", "2b", 0, 0.5, 0.2216], ["Cu", "2b", 0, 0.5, 0.7632], ["Al", "2b", 0, 0.5, 0.9904], ["Al", "4d", 0, 0.1862, 0.6634], ["Al", "4d", 0, 0.1885, 0.3333]], "relaxed_in": "r²SCAN", "starting_structure": "a calculated one from the Open Quantum Materials Database"}, "ground_state": {"method": "r²SCAN", "program": "dft", "energy_above_hull_meV_per_atom": 15, "magnetic_order": "none"}, "notes_on_the_results": {"notes": ["The density of states is averaged over much less than 0.1 eV, and a mean over that range differs from it.", "In μΩ cm, the resistivity is 1207 times the transport coupling, λ_tr, over the square of the plasma energy in eV, times 0.95 for how fully 300 K excites the phonons, and times 1.04 for the rest: the current favours the states that scatter least, and the bands change within kT of the Fermi level. The rise with temperature and the value at 77 K are by Ziman's formula, which at 77 K lay 10 to 80% above the full Boltzmann equation in our tests.", "The wire is a square one along a, the best of three directions at right angles, whose walls scatter every electron diffusely. Wires in other directions may differ: in our two tests on cubic metals, they gave up to 7% more in NiAl, and about twice as much in ReO₃.", "The mean free path isn't scaled to the converged plasma energy, and its convergence with the mesh for the Fermi surface wasn't checked. With an eighth of the points on the mesh for the Fermi surface, the resistivity comes out within 1%, and the wire's differs by under 1%. The full mesh's density of states is within 3% of the converged one. The phonons' own mesh wasn't refined. At q = (0.5, 0, 0.5) and q = (0.5, 0.5, 0) in the reciprocal axes of the cell that is given, where a distortion would double the primitive cell, the phonons are merely interpolated, so an instability there could be missed."]}, "run_times": {"this_property": ["r²SCAN single point, 2 runs (8 atoms): 10 s (72 k-points) and 35 s (576 k-points) on 4 vCPUs (Intel Xeon).", "r²SCAN relaxation (8 atoms, 288 k-points, 4 steps): 12 s on 16 vCPUs (Intel Xeon).", "r²SCAN DFPT electron–phonon coupling with its ground state, Boltzmann resistivity and Eliashberg equations (8 atoms, 324 k-points, 12-point q-mesh, 6,144-point fine k- and q-mesh): 11 min on 60 vCPUs (Intel Xeon).", "Together these used 11 vCPU-hours."]}}